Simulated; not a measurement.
{"subject": "A step of wet etching: the In–O bond of In(OH)₂(H₂O)–OZn(OH)(H₂O)₂, attacked in water by OH⁻, with 3 further water molecules", "context": "The cluster is a free molecule that stands for one site of an oxide of In, Ga, Zn or Sn, such as IGZO or ITO, with no lattice to hold it. A metal starts with at most four neighbours here, fewer than it has in many solids, and so may react far more easily than its film. Its levels include its uptake of water, which is taken to be fast, so they aren't like for like with a nonmetal's. It can take up only the case's own few waters, which it shares with any second metal, so it may still have too few. The etchant is met in TMAH, KOH and ammonia baths. Clusters and etchants are crossed systematically, so this needn't be a workable etch, and one step's rate isn't a film's etch rate.", "cluster_smiles": "[OH][Zn](<-[OH2])(<-[OH2])[O:2][In:1]([OH])([OH])<-[OH2]", "etchant_smiles": "[OH-:3]", "numbered_atoms": "1 is the centre, 2 leaves it, and 3 or an atom like it attacks. Protons on N, O, S and halogens are free to move, so the names are of the starting forms.", "total_charge": -1, "method": {"search": "A learned potential (OrbMol-v2), with a correction for the solvent that we fitted to DFT, searched at random for the complexes, intermediates and saddles, with protons passing directly or by way of the other molecules. It kept only paths on which the named etchant breaks the named bond, though a water may bind the centre too, and which leave the cluster's other bonds whole. So an attack by another of the molecules, on another bond or on a capping group may be faster. It also left out structures with a further bridge to a metal, which can be much lower. Most of that search ran on a quicker network that we taught to copy the potential, which then refined the lowest. A second search tried more of the waters on each metal, and other ways of sharing them and their protons, at the minima and saddles of the likelier paths, and a third did so again at those that then seemed to decide the barrier. DFT converged those that seemed clearly lower, and ωB97M-V chose among them. B3LYP-D4 binds each of a metal's ligands about 10 kJ/mol more weakly than ωB97M-V. That, and its liking for H₃O⁺, were then allowed for in choosing those forms, the paths and the side wells. All structures are closed shells, so no path by way of radicals, or of the solid's own electrons and holes, was searched.", "structures_and_vibrations": "B3LYP-D4 in PySCF, in a C-PCM continuum of water with SMD's radii (but at least 2 Å for metals), then converged the lowest candidates, followed each saddle downhill to both its ends by relaxations in short steps, and gave the vibrations, by differences of its forces. Its basis is def2-SVP on H to F, and def2-TZVP on heavier atoms without the main groups' f functions, with diffuse functions on N, chalcogens and halogens. Every structure, vibration and energy here is from DFT or beyond. ", "energies": "Final energies are single points by PySCF, in the def2-TZVPD basis with density fitting, in SMD's continuum of water at 25 °C, with SMD18's radii for Br and I and at least 2 Å for each metal. Elements past Kr have def2's scalar-relativistic core potentials, and there is no other relativity, no spin–orbit coupling and no counterpoise correction. The second continuum is C-PCM, with 1.2 times the van der Waals radii (1.32 Å for H, and at least 2.4 Å for metals) and no surface tensions. The values in a vacuum are on the same structures. There most ions with two or more negative charges don't bind their last electrons, which only the basis holds in. CCSD(T) is a composite estimate of its basis limit in a vacuum, with ωB97M-V's solvation energy added: Hartree–Fock in quadruple zeta, MP2's correlation extrapolated from triple and quadruple zeta (both by PySCF), and Psi4's DLPNO-CCSD(T) less its local MP2 in triple zeta, with its normal cut-offs, but for a tight one on pairs and looser ones on triples. The bases are jun-cc-pV(n+d)Z for H, B to F and Al to Cl, cc-pwCVnZ for the d block, and aug-cc-pwCVnZ less its highest diffuse shell for the heavier p block, with core potentials from Cu on. The d block's outer cores and the heavier p block's d shells are correlated, and other cores are frozen. On 14 small reactions of ours, the local approximation was 0.014 eV (0.6% of their mean size) from canonical CCSD(T) on average, and at most 0.04 eV (3%), and bound every complex a little too weakly.", "charges_and_bond_orders": "Charges, Wiberg's bond orders (both in intrinsic atomic orbitals) and frontier levels are ωB97M-V's in SMD. Atoms are numbered by their lines in that point's own structure, and angles are in degrees.", "free_energies": "A free energy adds to each method's energy the zero-point and thermal terms of a rigid rotor and harmonic oscillator, with Grimme's free-rotor entropy for soft modes, at 1 mol/L. Each state is the lowest arrangement that was found for it, with no symmetry number or entropy of conformers, so values are for one bond. Changes of conformer and of hydrogen bonds, the moves of protons away from an intermediate's centre or within the reactants' and products' complexes, and a metal's uptake of water are all taken to be fast.", "barriers_and_rates": "The barrier is the largest rise in free energy along the path, from the separate reactants, their complex, or any intermediate that is reached before that rise's top. B3LYP-D4, with estimated thermal terms, judges which minima off the path are so reached. But where such a minimum seemed deep enough to raise the barrier, and its way in lay within about 30 kJ/mol of that top, ωB97M-V at 25 °C settles it for all methods. Every method's barrier is along the path that is lowest by ωB97M-V, which needn't be its own lowest. Rates are Eyring's, with no tunnelling or recrossing. The continuum is that of pure water at 25 °C at every temperature, which is a rough stand-in for a hot or concentrated bath, and its own entropy is counted in the energy. Bringing molecules together costs a gas's entropy here, so a barrier from the separate reactants probably grows too fast with temperature, by roughly 15 kJ/mol in 100 K, and these rates give no reliable activation energy."}, "known_errors": "These calculations missed their check against measurements, in every method. On 31 measured rates of molecules in water, ωB97M-V's barriers are 13 kJ/mol (17%) off on average, which is over a hundredfold in rate. It orders 49 of 53 clearly different pairs of molecules' rates rightly, but its differences are about as far off as the measured ones are large. Against 19 etch rates of Si, Ge and their compounds, each taken as one site's barrier, it's 27 kJ/mol (30%) off, and orders only 16 of 21 clear pairs rightly, so it doesn't predict selectivities. Its 22 activation energies are 30 kJ/mol (51%) too low on average. No molecule tested an oxidation, fluoride's attack on Si, or any bond of Si or Ge but Si–O, and nothing tested HfO₂, ZrO₂, a low-k film or any III–V compound but AlN. For metals, ωB97M-V's barriers are 15 kJ/mol (29%) too low on average for eight exchanges on dissolved Al and Ga. Against nine etch rates of metals' oxides they are 44 (54%) too low, and order only 8 of 14 clear pairs rightly. Water's own path also runs in such a bath, so a barrier above water's doesn't mean that this etchant slows the step. In our own tests, three new searches in place of the one, with an earlier and less thorough way of following them up, moved 102 barriers by 4 kJ/mol (6%) on average, 13 of them by over 10, and by at most 26. Converging and vibrating the structures again in a triple-zeta basis on every atom moved 21 smaller cases' barriers by 1.2 kJ/mol (1.4%) on average, and by at most 4. The forces leave out the grid's response. Adding it, on a finer grid, moved 34 structures' free energies by 0.3 kJ/mol on average (0.4% of a typical barrier), and by at most 3.", "separate_reactants": {"about": "The zero of every level is the cluster alone at 1 mol/L, and the etchant together with its waters at 1 mol/L, each in the continuum. The cluster's form has OH(In) and OH(In)(Zn) in place of the named form's O(In)(Zn) and OH₂(In), since none was found that is clearly lower by ωB97M-V. Its metal has taken up no more water there, so the other levels include any that it then binds.", "cluster": {"centre": "In6", "centre's_charge": 1.64, "centre's_neighbours": [{"atoms": "In6–O5", "group": "OH(Zn), which leaves", "length_ang": 2.133, "bond_order": 0.43, "charge": -1.03, "hydrogen_bonds_accepted": 0}, {"atoms": "In6–O7", "group": "OH", "length_ang": 2.042, "bond_order": 0.64, "charge": -0.98, "hydrogen_bonds_accepted": 0, "angle_from_the_leaving_atom": 115}, {"atoms": "In6–O8", "group": "OH", "length_ang": 2.083, "bond_order": 0.52, "charge": -0.94, "hydrogen_bonds_accepted": 1, "angle_from_the_leaving_atom": 101}, {"atoms": "In6–O9", "group": "OH", "length_ang": 2.084, "bond_order": 0.51, "charge": -0.94, "hydrogen_bonds_accepted": 1, "angle_from_the_leaving_atom": 93}], "highest_filled_eV": -10.295, "lowest_empty_eV": 0.027}, "etchant_with_its_waters": {"molecules": "OH⁻ + 3 H₂O", "highest_filled_eV": -9.85}}, "mechanism": "hydrolysis, in which the metal's uptake of water isn't counted as a step of its own", "lowest_path_found": [{"point": "the reactants' complex", "molecules": "InZnH₁₀O₈⁻ + 3 H₂O", "free_energy_at_25_C_kJ_per_mol": {"ωB97M-V": -38.2, "PBE0-D3(BJ)": -32.8, "r²SCAN-D4": -48.5, "LC-ωPBE-D3(BJ)": -28.2, "ωB97M-V in C-PCM": -64.1}, "energy_without_thermal_terms_by_ωB97M-V_kJ_per_mol": -127.6, "centre": "In6", "centre's_charge": 1.55, "centre's_neighbours": [{"atoms": "In6–O5", "group": "OH(Zn), which leaves", "length_ang": 2.131, "bond_order": 0.44, "charge": -1.04, "hydrogen_bonds_accepted": 0}, {"atoms": "In6–O7", "group": "OH", "length_ang": 2.146, "bond_order": 0.44, "charge": -0.93, "hydrogen_bonds_accepted": 2, "angle_from_the_leaving_atom": 89}, {"atoms": "In6–O8", "group": "OH", "length_ang": 2.111, "bond_order": 0.48, "charge": -0.96, "hydrogen_bonds_accepted": 1, "angle_from_the_leaving_atom": 112}, {"atoms": "In6–O9", "group": "OH₂", "length_ang": 2.351, "bond_order": 0.25, "charge": -0.77, "hydrogen_bonds_accepted": 0, "angle_from_the_leaving_atom": 78}, {"atoms": "In6–O10", "group": "OH", "length_ang": 2.069, "bond_order": 0.59, "charge": -1.0, "hydrogen_bonds_accepted": 0, "angle_from_the_leaving_atom": 123}]}, {"point": "saddle 1", "what": "Between the two ends of its descents, In6–O5 breaks.", "unstable_mode_per_cm": "101i", "that_mode_mostly_changes": ["O5–In6"], "free_energy_at_25_C_kJ_per_mol": {"ωB97M-V": 0.5, "PBE0-D3(BJ)": 1.5, "r²SCAN-D4": -7.5, "LC-ωPBE-D3(BJ)": 8.6, "ωB97M-V in C-PCM": -19.9}, "energy_without_thermal_terms_by_ωB97M-V_kJ_per_mol": -84.0, "centre": "In6", "centre's_charge": 1.56, "centre's_neighbours": [{"atoms": "In6–O5", "group": "OH(Zn), which leaves", "length_ang": 3.021, "bond_order": 0.1, "charge": -1.11, "hydrogen_bonds_accepted": 1}, {"atoms": "In6–O7", "group": "OH", "length_ang": 2.11, "bond_order": 0.46, "charge": -0.9, "hydrogen_bonds_accepted": 2, "angle_from_the_leaving_atom": 88}, {"atoms": "In6–O8", "group": "OH", "length_ang": 2.088, "bond_order": 0.55, "charge": -1.02, "hydrogen_bonds_accepted": 0, "angle_from_the_leaving_atom": 168}, {"atoms": "In6–O9", "group": "OH", "length_ang": 2.065, "bond_order": 0.59, "charge": -1.03, "hydrogen_bonds_accepted": 0, "angle_from_the_leaving_atom": 64}, {"atoms": "In6–O10", "group": "OH", "length_ang": 2.095, "bond_order": 0.49, "charge": -0.95, "hydrogen_bonds_accepted": 1, "angle_from_the_leaving_atom": 75}], "other_imaginary_modes_counted_as_real_per_cm": ["84i"]}, {"point": "the products' complex", "molecules": "InH₆O₅⁻ + ZnH₆O₄ + 2 H₂O", "free_energy_at_25_C_kJ_per_mol": {"ωB97M-V": -20.4, "PBE0-D3(BJ)": -17.2, "r²SCAN-D4": -31.2, "LC-ωPBE-D3(BJ)": -14.2, "ωB97M-V in C-PCM": -36.3}, "energy_without_thermal_terms_by_ωB97M-V_kJ_per_mol": -98.0, "centre": "In6", "centre's_charge": 1.55, "centre's_neighbours": [{"atoms": "In6–O5", "group": "OH₂(Zn), which leaves", "length_ang": 3.603, "bond_order": 0, "charge": -0.88, "hydrogen_bonds_accepted": 0}, {"atoms": "In6–O7", "group": "OH", "length_ang": 2.142, "bond_order": 0.46, "charge": -0.96, "hydrogen_bonds_accepted": 1}, {"atoms": "In6–O8", "group": "OH", "length_ang": 2.084, "bond_order": 0.56, "charge": -1.01, "hydrogen_bonds_accepted": 0}, {"atoms": "In6–O9", "group": "OH₂", "length_ang": 2.298, "bond_order": 0.28, "charge": -0.79, "hydrogen_bonds_accepted": 0}, {"atoms": "In6–O10", "group": "OH", "length_ang": 2.138, "bond_order": 0.42, "charge": -0.89, "hydrogen_bonds_accepted": 2}, {"atoms": "In6–O12", "group": "OH", "length_ang": 2.114, "bond_order": 0.47, "charge": -0.95, "hydrogen_bonds_accepted": 1}]}], "barrier": {"at_25_C_kJ_per_mol": {"ωB97M-V": 38.8, "PBE0-D3(BJ)": 34.2, "r²SCAN-D4": 40.9, "LC-ωPBE-D3(BJ)": 36.8, "ωB97M-V in C-PCM": 44.2}, "range_over_the_methods_kJ_per_mol": 10.0, "that_range_as_percent_of_ωB97M-V's_barrier": 26, "by_ωB97M-V_it_runs": "from the reactants' complex to saddle 1", "its_parts_by_ωB97M-V_kJ_per_mol": {"energy_in_a_vacuum": 62.1, "the_continuum": -18.5, "zero_point_energy": -3.0, "thermal_enthalpy": 0.4, "minus_T_times_entropy": -2.4}, "the_same_rise_by_the_structures'_B3LYP-D4_kJ_per_mol": 34.7}, "rates": [{"celsius": 25, "barrier_by_ωB97M-V_kJ_per_mol": 38.8, "log10_of_the_rate_per_second_with_1_mol_per_L_of_etchant": {"ωB97M-V": 6.0, "PBE0-D3(BJ)": 6.8, "r²SCAN-D4": 5.6, "LC-ωPBE-D3(BJ)": 6.3, "ωB97M-V in C-PCM": 5.0}}, {"celsius": 80, "barrier_by_ωB97M-V_kJ_per_mol": 38.7, "log10_of_the_rate_per_second_with_1_mol_per_L_of_etchant": {"ωB97M-V": 7.1, "PBE0-D3(BJ)": 7.8, "r²SCAN-D4": 6.8, "LC-ωPBE-D3(BJ)": 7.4, "ωB97M-V in C-PCM": 6.3}}], "net_reaction": {"about": "That bond's reaction with the neutral reagent, between separate molecules in the continuum with no explicit water, each at 1 mol/L but for water, which is pure. The form of [OH][Zn](<-[OH2])(<-[OH2])[O][In]([OH])([OH])<-[OH2] that is used has OH(In) and OH(In)(Zn) in place of the named form's O(In)(Zn) and OH₂(In), since none was found that is clearly lower by ωB97M-V. Against eight measured equilibria, ωB97M-V's net reactions are 28 kJ/mol (109%) too favourable for the four in which HF replaces a borate's OH, and 6 (47%) off on average for the rest.", "smiles": "O + [OH][Zn](<-[OH2])(<-[OH2])[O][In]([OH])([OH])<-[OH2] >> [OH][In]([OH])([OH])<-[OH2] + [OH][Zn]([OH])(<-[OH2])<-[OH2]", "free_energy_at_25_C_kJ_per_mol": {"ωB97M-V": 57.3, "PBE0-D3(BJ)": 64.5, "r²SCAN-D4": 64.8, "LC-ωPBE-D3(BJ)": 61.2, "CCSD(T)": 54.2, "ωB97M-V in C-PCM": 79.0}, "energy_without_thermal_terms_by_ωB97M-V_kJ_per_mol": 100.3}, "starts_in_the_search": 12058, "series": ["In(OH)₂(H₂O) bound to a metal through O, in which what changes is the group that leaves", "In(OH)₂(H₂O)–OZn(OH)(H₂O)₂ with each etchant"], "structures_ang": {"the separate cluster": ["O -0.963 1.696 3.061", "Zn -0.475 0.694 1.532", "O 1.407 -0.132 1.733", "O -1.546 -1.022 1.121", "O -0.326 1.356 -0.344", "In 0.447 -0.054 -1.745", "O 0.834 0.687 -3.608", "O 2.078 -0.802 -0.687", "O -1.106 -1.399 -1.400", "H -1.782 2.187 2.902", "H 1.758 -0.433 0.825", "H 1.451 -0.904 2.319", "H 0.118 2.216 -0.406", "H -2.498 -0.946 1.291", "H -0.008 0.839 -4.066", "H 2.913 -0.426 -1.006", "H -1.442 -1.255 0.132", "H -0.860 -2.301 -1.656"], "the reactants' complex": ["O -0.935 0.269 3.015", "Zn -0.961 -0.818 1.418", "O -1.523 -2.662 1.113", "O -2.091 0.320 0.073", "O 0.828 -0.928 0.492", "In 0.649 -0.952 -1.631", "O 1.281 1.098 -1.666", "O -1.337 -0.638 -2.276", "O -0.194 -3.072 -1.063", "O 2.076 -1.790 -2.874", "O -0.584 2.535 -0.304", "O 0.456 2.355 2.268", "O 2.573 1.389 0.707", "H -0.528 -0.202 3.755", "H -2.483 -2.739 1.021", "H 1.434 -0.202 0.739", "H -1.945 -0.078 -0.841", "H -1.637 1.203 -0.013", "H 1.596 1.391 -2.534", "H -1.363 0.138 -2.856", "H -0.783 -2.970 -0.225", "H -0.777 -3.413 -1.759", "H 1.924 -2.745 -2.934", "H -0.195 2.589 0.598", "H 0.104 2.065 -0.850", "H -0.073 1.569 2.632", "H 0.397 3.061 2.928", "H 2.185 1.394 -0.206", "H 1.905 1.832 1.273"], "saddle 1": ["O -0.545 -1.613 0.303", "Zn -0.991 -0.306 -1.240", "O -0.828 -1.187 -2.950", "O 0.611 1.011 -1.204", "O -2.483 0.634 -0.457", "In -1.143 1.915 1.928", "O 0.025 0.169 2.125", "O -0.560 3.052 3.579", "O -3.174 1.577 2.087", "O -0.390 2.924 0.255", "O 1.928 -2.566 -0.371", "O 2.329 0.011 0.682", "O 1.524 -2.323 -3.008", "H -0.357 -1.004 1.085", "H -1.535 -1.833 -3.088", "H 1.558 0.075 1.304", "H 0.274 1.815 -0.687", "H 1.326 0.645 -0.622", "H 0.039 -0.122 3.049", "H -1.329 3.526 3.930", "H -3.321 1.143 1.222", "H -2.715 1.397 -1.006", "H 0.252 3.589 0.547", "H 1.857 -2.523 -1.366", "H 0.312 -2.068 0.117", "H 2.329 -0.926 0.392", "H 2.279 -3.443 -0.157", "H 0.608 -1.886 -3.021", "H 2.119 -1.685 -3.430"], "the products' complex": ["O 1.832 2.188 -3.272", "Zn 0.861 1.007 -2.106", "O 0.436 -0.848 -2.517", "O 1.904 1.127 -0.317", "O -0.918 1.770 -1.449", "In -1.221 -0.821 1.036", "O -1.889 0.841 2.210", "O -1.885 -2.496 2.081", "O -0.182 -2.230 -0.452", "O 0.788 -0.272 1.517", "O -0.811 2.929 0.998", "O -2.375 -0.213 -0.629", "O 2.154 -2.514 1.092", "H 1.619 2.001 -4.198", "H 1.138 -1.264 -3.037", "H -0.817 2.273 -0.596", "H 1.475 0.572 0.432", "H 2.820 0.820 -0.391", "H -2.854 0.917 2.163", "H -2.364 -2.204 2.871", "H 0.095 -1.696 -1.290", "H 0.657 -2.524 -0.034", "H 0.806 0.222 2.350", "H -1.224 2.154 1.499", "H 0.100 2.979 1.321", "H -1.532 0.998 -1.197", "H -2.363 -0.908 -1.304", "H 2.028 -3.140 1.820", "H 1.723 -1.667 1.397"]}, "run_times": ["search by a learned potential (OrbMol-v2) plus a model of solvation (29 atoms): 794 s on 32 vCPUs (Intel Xeon).", "convergence of saddles, with the descents to their ends, by B3LYP-D4 in C-PCM water, in PySCF, 3 runs (29 atoms): 328 to 686 s each on 16 vCPUs (AMD EPYC, Intel Xeon).", "relaxation of the lowest candidates by B3LYP-D4 in C-PCM water, in PySCF, 2 runs (29 atoms): 574 to 776 s each on 16 vCPUs (AMD EPYC).", "search by a learned potential (OrbMol-v2) plus a model of solvation, 8 runs (11 to 29 atoms): 84 to 1,174 s each on 16 vCPUs (AMD EPYC, Intel Xeon).", "vibrations by B3LYP-D4 in C-PCM water, in PySCF, 3 runs (29 atoms): 873 to 1,238 s each on 32 vCPUs (AMD EPYC).", "def2-TZVPD single points in PySCF, in four functionals in SMD water, and in ωB97M-V also in C-PCM and a vacuum, 4 runs (29 atoms): 761 to 1,138 s each on 8 vCPUs (AMD EPYC, Intel Xeon).", "relaxation of the lowest candidates by B3LYP-D4 in C-PCM water, in PySCF (18 atoms): 431 s on 8 vCPUs (AMD EPYC).", "vibrations by B3LYP-D4 in C-PCM water, in PySCF (18 atoms): 409 s on 16 vCPUs (AMD EPYC).", "relaxation of the lowest candidates by B3LYP-D4 in C-PCM water, in PySCF, 4 runs (3 to 11 atoms): 17 to 191 s each on 4 vCPUs (AMD EPYC, Intel Xeon).", "vibrations by B3LYP-D4 in C-PCM water, in PySCF, 4 runs (3 to 11 atoms): 7 to 200 s each on 4 vCPUs (AMD EPYC).", "search by a learned potential (OrbMol-v2) plus a model of solvation, 2 runs (3 to 10 atoms): 10 to 211 s each on 4 vCPUs (AMD EPYC).", "def2-TZVPD single points in PySCF, in four functionals in SMD water, and in ωB97M-V also in C-PCM and a vacuum, 5 runs (3 to 18 atoms): 18 to 536 s each on 4 vCPUs (AMD EPYC)."]}